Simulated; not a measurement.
{"formula": "LiTlNd2Mo4O16", "space_group": "C2/c", "property": "point defect", "of": {"defect": "Li vacancy"}, "method": {"name": "r²SCAN supercell at one k-point, searched from several starting structures in PBEsol, corrected for its size, and set against HSE06's band edges", "program": "VASP 6.6.1, with our DFT code for the band edges and the permittivity, and pydefect 0.10.1 for the correction", "known_error": "This sort of defect wasn't checked systematically, but donors' levels deeper than 0.1 eV were 0.4 eV from measured ones on average, and anion vacancies' 0.6 eV, and localised holes were up to 0.8 eV too deep; formation energies were 0.5 eV off for Schottky and Frenkel pairs, nearly all in halides, and a like calculation of neutral oxygen vacancies was 0.8 eV off."}, "notes": ["Charges from +1 to −1 were calculated, in a supercell of 144 atoms whose images lie 10.3 Å apart. There, at one mean-value k-point, away from Γ, VASP relaxed seven defect structures with PBEsol, and then, with r²SCAN, the best at each charge that the defect held. A relaxation stops, often at its first step in the second functional, once it is predicted to gain under 4 meV more in the first or 8 meV in the second, and that gain is counted. One that runs out of steps may have up to 50 meV left. The size correction (after Kumagai and Oba) uses a static permittivity of 11.8 to 16.1 by axis.", "In such a compound of Mo and Tl, HSE06's gap may be too wide as well as too narrow, and the levels' depths err with it. The edges' error also passes into the formation energies of charged states, and of those with a shallow or localised carrier.", "The remaining notes are on the crystal's structure and ground state.", "Nd is calculated as trivalent, with its 4f electrons held in the core, so their moment and levels are left out. Its PAW file is pslibrary's, regenerated with an added f projector that was set by agreement with VASP.", "The gap in r²SCAN is usually too narrow, but the 4f levels that are left out, above all Pr's and Tb's, can really lie inside a wide gap, and make the real one narrower still.", "The ground state's values with spin–orbit coupling are our DFT code's without it, plus the changes that VASP finds in r²SCAN, since our DFT code can't add it with our PAW files that hold 4f electrons in the core."], "caution": "Some of these results are doubtful; see the notes after them.", "values": {"host_band_gap_eV": 3.81, "stable_charges": [0, -1], "further_charges_may_be_stable": true, "transition_levels": [{"charges": "0/-1", "above_valence_band_eV": 0.98, "below_conduction_band_eV": 2.83, "kind": "hole localised at the defect"}], "formation_energy_with_fermi_level_at_valence_band_top_eV": {"0": 1.35, "-1": 2.33}, "formation_energy_with_fermi_level_in_mid_gap_eV": 0.42, "growth_for_these_energies": {"favours_the_defect": "most", "chemical_potentials_from_elements_at_0_K_eV": {"Li": -3.49}, "in_equilibrium_with": ["O₂ gas at 1000 K and 1 bar", "solid Nd₂Mo₃O₁₂ from the Materials Project", "solid TlNdMo₂O₈ from the Materials Project", "solid Tl₂Mo₄O₁₃ from the Materials Project"]}, "opposite_growth": {"chemical_potentials_from_elements_at_0_K_eV": {"Li": -2.26}, "in_equilibrium_with": ["solid Li₂MoO₄ from the Materials Project", "solid TlNdMo₂O₈ from the Materials Project", "solid MoO₂ from the Materials Project", "solid Nd₂MoO₆ from the Materials Project"], "adds_to_formation_energy_eV": 1.23}, "unpaired_electrons": {"0": 1, "-1": 0}}, "structure": {"cell": {"a": 5.331, "b": 12.956, "c": 19.656, "beta": 93.43}, "sites": [["Li", "4e", 0, 0.1848, 0.25], ["Tl", "4e", 0, 0.4649, 0.25], ["Nd", "8f", -0.0001, 0.3536, 0.0337], ["Mo", "8f", 0.0127, 0.2474, 0.6495], ["Mo", "8f", 0.0168, 0.0621, 0.0929], ["O", "8f", 0.1024, 0.0936, 0.3298], ["O", "8f", 0.1263, 0.3635, 0.8296], ["O", "8f", 0.1509, 0.1658, 0.0431], ["O", "8f", 0.1704, 0.2611, 0.5694], ["O", "8f", 0.2222, 0.044, 0.6022], ["O", "8f", 0.231, 0.2119, 0.715], ["O", "8f", 0.235, 0.1561, 0.8651], ["O", "8f", 0.2452, 0.4802, 0.5401]], "relaxed_in": "r²SCAN", "starting_structure": "a calculated one from the Materials Project"}, "ground_state": {"method": "r²SCAN", "program": "our DFT code", "energy_above_hull_meV_per_atom": 0, "magnetic_order_without_4f_moments": "none"}, "notes_on_the_results": {"notes": ["Aligned by the mean electrostatic potential, HSE06's valence-band top lies 0.39 eV below r²SCAN's, and its conduction-band bottom 0.38 eV above r²SCAN's, whose gap is 3.05 eV with the supercell's settings. These values leave out spin–orbit coupling, which hardly changes the ground state's gap. The 4f electrons of Nd are held in the core, so any band edge, level or trapping that they would bring is left out. Unless it is said below, a deep level stays put while those edges move, so its depth changes by that edge's shift.", "At the level (0/−1) the hole is localised on a single Tl (one with 4 O neighbours). Its energy is taken from the orbital that it empties, in the distorted cell with that orbital filled, since r²SCAN would spread it out, and moves with the valence-band top from r²SCAN to HSE06. In our tests holes that spread this far over their neighbours came out 0.2 to 0.3 eV too deep in a cell of the usual size. It isn't known whether the defect can turn positive, since no starting structure put a second hole into the first one's distortion.", "At a charge of −1, its 4 nearest O (at first 2.01 to 2.05 Å away) move about 0.15 Å outwards. At a charge of 0 the defect has the localised hole. 47% of its orbital is on one Tl, with 20% in all on three O nearby. The Tl's 4 bonds to O, of 2.66 to 2.89 Å, shorten by between 0.06 and 0.31 Å. The Tl moves 0.30 Å relative to those neighbours.", "The following capture's numbers are only for information, and aren't settled, since the carrier is loosely trapped, and in GaN such a one's emission came out 0.8 eV too low. At a charge of 0 the defect can capture an electron from the conduction-band bottom, which frees 2.83 eV. The atoms then move, by 7.7 amu^½ Å in mass-weighted distance, and give 1.01 eV to phonons, so the emission peaks at 1.83 eV. Of that relaxation, 0.19 eV is the correction for the cell's size, mostly for the ions' polarisation beyond it. The motion and its forces are only those within the cell. By the forces that set off that motion, the phonons' mean energy is 58 meV, and so the Huang–Rhys factor is 17. That makes the band 0.57 eV wide at half its height in the cold, and 0.63 eV at 300 K. The two states' parabolas cross 0.83 eV up, which is the classical barrier to capture without light. Any error in HSE06's gap passes into these energies.", "At a charge of +1, r²SCAN's own state would be stable. It is left out, since this method can't put a further hole's energy on the same footing as the trapped first one's, so the defect may well turn positive.", "These further numbers aren't settled. A state at a charge of +1 isn't counted, since this method can't put a further, loosely held hole on the same footing as the trapped first one. If it is counted, then by r²SCAN's own states, at +1, 0 and −1, without the trapped one, (+1/−1) lies 0.71 eV above the valence-band top.", "By this method a hole also traps itself in the perfect crystal, by 0.63 eV, so no more than the rest of its depth binds it to the defect.", "O₂ is taken as no richer than at 1000 K and 1 bar, and all else is at 0 K. With the Fermi level less than 1.48 eV below the conduction-band bottom its energy is below zero, so it would form until it had pushed the Fermi level back."]}, "run_times": {"this_property": ["Our DFT code, r²SCAN single point, 2 runs (48 atoms): 14 s (20 k-points) and 26 s (75 k-points) on 16 vCPUs (Intel Xeon).", "Our DFT code, HSE06 single point with band energies (48 atoms, 12 k-points, bands at 2 k-points): 4.5 min on 32 vCPUs (Intel Xeon).", "Our DFT code, r²SCAN single point with band energies (48 atoms, 45 k-points, bands at 4 k-points): 31 s on 16 vCPUs (Intel Xeon).", "Our DFT code, r²SCAN DFPT Γ-point phonons, permittivity and Born charges with their ground state (48 atoms, 20 k-points, 72-point k-mesh for the field's response in a reduced basis): 1.8 h on 16 vCPUs (Intel Xeon).", "pydefect, finite-size charge corrections, 14 runs: 2 to 6 s each on 4 vCPUs, summing to 42 s.", "Its runs, timed or not, include those on the perfect crystal, and any on an element, but not those behind its hull of competing phases."]}}